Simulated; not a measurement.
{"formula": "CdSc2Se4", "space_group": "Fd-3m", "property": "point defect", "of": {"defect": "N on Se's site"}, "method": {"name": "HSE06 supercell at one k-point, with the atoms held where r²SCAN+rVV10 left them after a search in PBEsol, and corrected for its size", "program": "VASP 6.6.1, with our DFT code for the band gap and the permittivities, and pydefect 0.10.1 for the correction"}, "notes": ["Charges from +1 to −1 were calculated, in a supercell of 56 atoms whose images lie 11.2 Å apart. There, at one mean-value k-point, away from Γ, VASP relaxed ten defect structures with PBEsol, and then, with r²SCAN+rVV10, the best at each charge that the defect held. A relaxation stops, often at its first step in the second functional, once it is predicted to gain under 4 meV more in the first or 8 meV in the second, and that gain is counted. One that runs out of steps may have up to 50 meV left. The size correction (after Kumagai and Oba) uses a static permittivity of 15.5.", "Only the nearest neighbours are listed, so longer bonds may be left out.", "A shallow level's depth isn't the hybrid's own, since the model takes its mass and permittivity from the study in r²SCAN."], "caution": "Some of these results are doubtful; see the notes after them.", "structure": {"origin_choice": 2, "cell": {"a": 11.229}, "sites": [["Cd", "8a", 0.125, 0.125, 0.125], ["Sc", "16d", 0.5, 0.5, 0.5], ["Se", "32e", 0.2596, 0.2596, 0.2596]], "relaxed_in": "r²SCAN+rVV10", "starting_structure": "a calculated one from the Materials Project"}, "values": {"host_band_gap_eV": 1.36, "stable_charges": [0, -1], "transition_levels": [{"charges": "0/-1", "above_valence_band_eV": 0.04, "below_conduction_band_eV": 1.31, "kind": "shallow acceptor"}]}, "ground_state": {"method": "r²SCAN+rVV10", "program": "our DFT code", "energy_above_hull_meV_per_atom": 0, "magnetic_order": "none"}, "notes_on_the_results": {"notes": ["VASP then ran HSE06 on two of the defect's structures and on the perfect cell, with the atoms held. Those are the states that were stable in r²SCAN or might become so, and the hybrid hasn't tested any other charge. The valence-band top is the perfect cell's highest level, moved by r²SCAN's step from its k-point to the true top, and the gap of 1.4 eV is HSE06's by our DFT code.", "As the Fermi level rises through the gap, the defect's charge goes from 0 to −1. (0/−1) is shallow: no deeper state of its hole was found, and a hydrogen-like model with a calculated band mass of 0.78 free-electron masses binds it by roughly 0.044 eV. No positive state was found to be stable in the gap.", "Counting from the valence-band top, the study from r²SCAN+rVV10's energies, in the same gap, has (0/−1) shallow, about 0.044 eV from the valence-band top by a hydrogen-like model.", "At a charge of −1, it has 3 Sc at 2.12 Å and 1 Cd at 2.27 Å, where Se had 1 Cd at 2.62 Å and 3 Sc at 2.70 Å, and lies 0.3 Å off the site.", "In HSE06 some of the charge is in a band at a charge of 0, so that state is left out.", "These further numbers aren't settled. A state at a charge of 0 isn't counted, since some of the charge is in a band. If it is counted, then by HSE06's own states, at 0 and −1, (0/−1) lies 0.08 eV above the valence-band top. The energy of so spread a hole depends on the cell. At its one k-point, the perfect crystal's highest filled level lies 0.14 eV below the valence-band top, and the hole gains up to 0.09 eV by exchange with itself.", "The remaining notes are on the crystal's structure and ground state.", "At its size, the gap in r²SCAN+rVV10 is typically 20 to 40% too narrow, by our tests, and can be under half the real one."], "on_the_method": {"known_error": "Only two deep acceptors' levels were checked, which were 0.06 and 0.13 eV deeper than measured."}}, "run_times": {"this_property": ["Our DFT code, r²SCAN single point, 2 runs (14 atoms): 6 s (3×3×3 k-mesh) and 10 s (5×5×5 k-mesh) on 4 vCPUs (AMD EPYC).", "Our DFT code, r²SCAN single point with band energies, 2 runs (14 atoms, 4×4×4 k-mesh): 10 s (bands at 2 k-points) and 20 s (bands at 32 k-points) on 4 vCPUs (AMD EPYC).", "Our DFT code, HSE06 single point (14 atoms, 4×4×4 k-mesh): 33 s on 16 vCPUs (AMD EPYC 9R45).", "Our DFT code, r²SCAN single point with band energies (14 atoms, 4×4×4 k-mesh, bands at 4 k-points): 5 s on 4 vCPUs (AMD EPYC 9R45).", "Our DFT code, r²SCAN DFPT Γ-point phonons, permittivity and Born charges with their ground state (14 atoms, 4×4×4 k-mesh, 6×6×6 k-mesh for the density and further k-points of its own for the field's response): 2.4 min on 4 vCPUs (Intel Xeon 6975P-C).", "pydefect, finite-size charge corrections, 10 runs: 2 s each on 4 vCPUs, summing to 20 s.", "Its runs, timed or not, include those on the perfect crystal, and the semilocal search for the defect's structures."]}}